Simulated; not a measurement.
{"formula": "HfPd14In", "space_group": "P4/mmm", "property": "relaxed structure and formation energy", "method": {"name": "r²SCAN", "program": "dft", "known_error": "On alloys and other crystals with few anions or none in our tests, it missed measured formation enthalpies by 0.05 eV per atom and volumes by 1.5% on average. Its competing phases and elements may have used any of our builds. Put on one zero, their energies agreed within 0.13 meV per atom in nine of ten, but about one magnetic run in fifty ended in another state."}, "notes": ["A learned potential took the relaxation's first steps, and DFT finished it. No distortion of lower symmetry was looked for, except any that an order of spins or orbitals brings, so the crystal may be unstable against one.", "The values with spin–orbit coupling rest on a further run, with no atom moved. All the others leave it out.", "The hull is built from a list of measured and predicted phases of these elements, in the same method. Most of those were relaxed by a learned potential and then loosely by DFT, which in a few left the potential's cell as it was.", "In our tests the cohesive energies of 22 transition metals missed by 0.4 eV per atom on average, and a compound carries its elements' errors in proportion.", "The states at the Fermi level are averaged over about 0.1 eV.", "A label such as Pd1 counts that element's sites, in the structure's order.", "The formation energy is relative to hcp Hf, fcc Pd (ferromagnetic in r²SCAN, unlike the real metal; the moments lower that metal by about 10 meV per Pd atom) and tetragonal In.", "Our list of phases has no other structure of this formula, so none was compared."], "structure": {"cell": {"a": 5.619, "c": 7.818}, "sites": [["Hf", "1a", 0, 0, 0], ["Pd", "1b", 0, 0, 0.5], ["Pd", "1d", 0.5, 0.5, 0.5], ["Pd", "2e", 0, 0.5, 0.5], ["Pd", "2f", 0, 0.5, 0], ["Pd", "8r", 0.2478, 0.2478, 0.2499], ["In", "1c", 0.5, 0.5, 0]], "relaxed_in": "r²SCAN", "before_relaxation": {"source": "a calculated one from the Alexandria database", "space_group": "P4/mmm", "cell": {"a": 5.698, "c": 7.829}, "sites": [["Hf", "1a", 0, 0, 0], ["Pd", "1b", 0, 0, 0.5], ["Pd", "1d", 0.5, 0.5, 0.5], ["Pd", "2e", 0, 0.5, 0.5], ["Pd", "2f", 0, 0.5, 0], ["Pd", "8r", 0.2475, 0.2475, 0.2498], ["In", "1c", 0.5, 0.5, 0]]}}, "values": {"formation_energy_eV_per_atom": -0.356, "energy_above_hull_meV_per_atom": 28, "cohesive_energy_eV_per_atom": 4.49, "band_gap_eV": 0.0, "states_at_fermi_level_per_eV_per_atom": 0.84, "unenhanced_sommerfeld_coefficient_mJ_per_K2_per_mol_of_atoms": 1.97, "density_g_per_cm3": 12.0, "volume_Å3_per_atom": 15.43, "magnetic_order": "none", "formation_energy_with_spin_orbit_eV_per_atom": -0.355, "band_gap_with_spin_orbit_eV": 0.0, "states_at_fermi_level_with_spin_orbit_per_eV_per_atom": 0.83, "dimensions_of_bonding": 3, "is_polar": false, "nearest_neighbours_Å": {"Hf–Pd": 2.77, "Pd–Pd": 2.78, "Pd–In": 2.8}, "neighbours": {"Hf": "12 Pd (8 at 2.77 and 4 at 2.81 Å) [cuboctahedron]", "Pd1, Pd2 and Pd3": "12 Pd at 2.78 to 2.81 Å [cuboctahedron]", "Pd4": "8 Pd at 2.79 Å, 2 Hf at 2.81 Å and 2 In at 2.81 Å [cuboctahedron]", "Pd5": "1 Hf at 2.77 Å, 10 Pd at 2.78 to 2.83 Å and 1 In at 2.80 Å [cuboctahedron]", "In": "12 Pd (8 at 2.80 and 4 at 2.81 Å) [cuboctahedron]"}, "shortest_distances_of_other_pairs_Å": {"Hf–In": 3.97}, "lowest_mixture_of_other_formulas": [{"formula": "HfPd8", "space_group": "I4/mmm", "share_of_atoms": 0.562, "formation_energy_eV_per_atom": -0.453, "structure_is_from": "Alexandria"}, {"formula": "Pd8In", "space_group": "I4/mmm", "share_of_atoms": 0.281, "formation_energy_eV_per_atom": -0.231, "structure_is_from": "Alexandria"}, {"formula": "Pd4In", "space_group": "I4/m", "share_of_atoms": 0.156, "formation_energy_eV_per_atom": -0.414, "structure_is_from": "our own calculations"}], "energy_above_that_mixture_meV_per_atom": 28}, "notes_on_the_results": {"notes": ["No lower state came from starting with parallel or opposed spins."]}, "run_times": {"relaxation_and_ground_state": ["The learned potential PET-MAD, first guess at the structure, which DFT may not use (16 atoms): 15 s on 4 vCPUs (Intel Xeon).", "r²SCAN single point, 21 runs (16 atoms): from 12 s (36 k-points, spin-polarised) to 48 s (150 k-points, spin-polarised, light settings) on 4 vCPUs, summing to 9.9 min.", "r²SCAN single point (16 atoms, 864 k-points): 28 s on 16 vCPUs (Intel Xeon).", "r²SCAN relaxation (16 atoms, 150 k-points, 4 steps): 9 s on 16 vCPUs (Intel Xeon).", "r²SCAN single point with band energies (16 atoms, 245 k-points, bands at 100 k-points): 15 s on 16 vCPUs (Intel Xeon).", "r²SCAN single point with density of states (16 atoms, 72 k-points, 576-point k-mesh for the density of states): 10 s on 16 vCPUs (Intel Xeon).", "r²SCAN+SOC single point with density of states (16 atoms, 72 k-points, 576-point k-mesh for the density of states): 43 s on 16 vCPUs (Intel Xeon).", "Together these used 69 vCPU-minutes."]}}